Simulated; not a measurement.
{"formula": "AgPdF6", "space_group": "P-1", "property": "vacancy", "of": {"defect": "Pd vacancy", "ends_as": "Ag on Pd's site beside a vacancy of Ag", "charge": 0}, "method": {"name": "r²SCAN supercell, relaxed in a fixed cell", "program": "dft", "known_error": "In 25 pure metals the vacancy's energy was 0.3 eV from the measured one on average and up to 1.1 eV off, and five vacancies other than O's in compounds with a gap were 0.2 to 1.1 eV too low; no alloy or metallic compound was checked, and of magnetic compounds only two oxides, whose O vacancies were 0.3 and 0.9 eV too high."}, "notes": ["It is in a ferromagnetic supercell of 96 atoms that repeats every 10.2 Å.", "In the compound the chemical potential of Pd is at most its element's, and wherever it is lower, the vacancy costs less by as much.", "Only the neutral defect was calculated, though in a crystal with a gap a charged one may cost less.", "The remaining notes are on the crystal's structure and ground state.", "r²SCAN can choose the wrong magnetic order, or give one to a crystal that really has none."], "caution": "Some of these results are doubtful; see the notes after them.", "values": {"formation_energy_with_its_atom_put_in_its_element_eV": 6.75, "the_same_with_no_atom_moved_eV": 10.27, "element_as": "fcc Pd (space group Fm-3m, ferromagnetic in r²SCAN, unlike the real metal; the moments lower that metal by about 10 meV per Pd atom)", "change_of_net_moment_muB": 0.0}, "structure": {"cell": {"a": 4.973, "b": 5.037, "c": 10.033, "alpha": 77.1, "beta": 77.61, "gamma": 60.98}, "sites": [["Ag", "1a", 0, 0, 0], ["Ag", "1h", 0.5, 0.5, 0.5], ["Pd", "2i", 0.2019, 0.2856, 0.2497], ["F", "2i", 0.0768, 0.6717, 0.8687], ["F", "2i", 0.138, 0.437, 0.6328], ["F", "2i", 0.1579, 0.951, 0.3626], ["F", "2i", 0.2607, 0.6265, 0.1361], ["F", "2i", 0.4654, 0.9791, 0.8658], ["F", "2i", 0.4898, 0.2318, 0.3672]], "relaxed_in": "r²SCAN", "starting_structure": "a measured one from the Crystallography Open Database"}, "ground_state": {"method": "r²SCAN", "program": "dft", "energy_above_hull_meV_per_atom": 0, "magnetic_order": "ferromagnetic"}, "notes_on_the_results": {"notes": ["Relaxing moves the nearest atoms: 6 F by between 0.02 Å inwards and 0.19 Å outwards. One Ag atom moves into the empty site and leaves its own, so the defect is an antisite beside a vacancy of Ag. The distances that shorten by 0.4 Å or more, to under 3.6 Å, are 1 Ag–F from 5.51 to 1.94 Å, 1 Ag–F from 4.37 to 2.00 Å, 1 Ag–F from 3.52 to 2.00 Å, 1 Ag–F from 4.78 to 2.00 Å, 1 Ag–F from 3.96 to 2.02 Å and 1 Ag–F from 4.45 to 3.58 Å.", "The crystal's gap in r²SCAN is 0.61 eV, and the vacancy leaves 3.0 empty states in it, about 0.3 eV above the valence band (from 0.0 to 0.5 eV in this cell).", "Many real oxides, nitrides and halides trap a hole on one or two anions beside a cation's vacancy, and a functional without exact exchange tends to spread it. So such a vacancy's empty levels may lie much deeper in the gap, and nothing here shows that it is a shallow acceptor.", "A learned potential (PET-OMat) gave DFT its first guess. It also pushed the atoms around this vacancy to look for other minima, and the lowest that it reached in that way led DFT to a higher form. Four further starting structures for DFT had a new bond between two of the vacancy's anions. Those gave no clearly lower form. The potential also relaxed nearby atoms of other elements into the empty site. Only its lowest result was a further starting structure for DFT, with one Ag moved in from 3.7 Å away. That led to the lowest form. No run began with a new bond between the anions around the site that the Ag left, which might lower the form with the moved Ag. A form with the site still empty could persist behind a barrier, which wasn't calculated. Such a search can miss a still lower form. Also relaxed: the same site from its first guess, 1.33 eV higher (its largest move is F's 0.63 Å, its shortest new contact is Ag–F at 1.88 Å and its highest filled level lies about 0.4 eV above the valence band); the same site from a starting structure with bonded anions, 1.35 eV higher (its largest move is F's 0.62 Å, its shortest new contact is Ag–F at 1.88 Å and its highest filled level lies about 0.4 eV above the valence band); the same site from the undistorted crystal, 1.38 eV higher (its largest move is F's 0.47 Å, its shortest new contact is Ag–F at 1.96 Å and its highest filled level lies about 0.4 eV above the valence band); the same site from a pushed guess, 1.57 eV higher; the same site from a starting structure with bonded anions, 1.83 eV higher. Part of that comparison is only on the relaxation's coarser k-points.", "The remaining notes are on the crystal's structure and ground state.", "Without a U, the gap in r²SCAN of a compound with moments on an open d shell can be several times too narrow."]}, "run_times": {"this_property": ["The learned potential PET-OMat, relaxations of a supercell with a vacancy (95 atoms, 1 defect position): 1.8 min on 16 vCPUs (Intel Xeon).", "r²SCAN relaxation in a fixed cell, 7 runs (95 atoms, 8 k-points, spin-polarised): from 2.9 min (7 steps) to 7.9 min (22 steps) on 16 vCPUs (AMD EPYC), summing to 38 min.", "r²SCAN single point, 18 runs (spin-polarised): from 9 s (16 atoms, 48 k-points) to 6.7 min (95 atoms, 8 k-points) on 16 vCPUs (AMD EPYC), summing to 38 min.", "r²SCAN relaxation in a fixed cell, 2 runs (8 k-points, spin-polarised, 6 steps): 6.4 min (96 atoms) and 9.2 min (95 atoms) on 16 vCPUs (Intel Xeon).", "r²SCAN single point, 3 runs (95 atoms, 8 k-points, spin-polarised): 12 to 13 min each on 4 vCPUs (Intel Xeon), summing to 38 min.", "r²SCAN single point (95 atoms, 32 k-points, spin-polarised): 11 min on 16 vCPUs (Intel Xeon).", "Together these used 31 vCPU-hours.", "Its runs, timed or not, include those on the perfect crystal, but not any shared ones behind its element's energy.", "Besides those, the learned potential PET-OMat, relaxations with an atom of another element moved into the empty site: 21 min on 16 vCPUs (AMD EPYC), for 64 vacancies at once."]}}